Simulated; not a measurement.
{"formula": "Ni3P2S8", "space_group": "P-3m1", "property": "magnetic ground state among collinear orders", "method": {"name": "r²SCAN+rVV10", "program": "dft", "known_error": "On insulators without a U in our tests, it told rightly whether a magnet has a net moment or is an antiferromagnet in 124 of 135, missed measured ordered moments by 0.4 μB on average, and gave an order to 9 of 22 that really have none. Its competing phases and elements may have used one too. Put on one zero, their energies agreed within 0.13 meV per atom in nine of ten, but about one magnetic run in fifty ended in another state."}, "caution": "Some of these results are doubtful; see the notes after them.", "values": {"magnetic_order": "none", "kind_of_order_is_decided_in_this_method": true, "net_moment_μB_per_formula_unit": 0.0}, "structure": {"cell": {"a": 6.743, "c": 6.861}, "sites": [["Ni", "3e", 0.5, 0, 0], ["P", "2d", "1/3", "2/3", 0.3335], ["S", "2d", "1/3", "2/3", 0.6132], ["S", "6i", 0.1801, 0.8199, 0.1718]], "relaxed_in": "r²SCAN+rVV10", "starting_structure": "a calculated one from the Open Quantum Materials Database"}, "ground_state": {"method": "r²SCAN+rVV10", "program": "dft", "energy_above_hull_meV_per_atom": 79}, "notes_on_the_results": {"notes": ["No moments survive from a start with parallel spins.", "At its size, the gap in r²SCAN+rVV10 is typically 20 to 40% too narrow, by our tests, and can be under half the real one."]}}